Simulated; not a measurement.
{"formula": "La6SnP2Se3", "space_group": "C2/m", "property": "optical response and colour of a metal", "method": {"name": "r²SCAN+rVV10", "program": "dft", "known_error": "In our tests on 21 metals, its reflectance near 633 nm missed the measured one by 4 percentage points in the median, but by 19 to 28 in copper, TiN and AuAl₂, and in an earlier test by 38 in VN."}, "notes": ["The spectrum is that of independent particles, without local fields or spin–orbit coupling. The free electrons' damping isn't calculated, but taken as 0.1 eV. The transitions between bands are smeared by 0.1 eV, and their lifetimes, which would smooth peaks and dips, are left out.", "A reflectance is a flat surface's at normal incidence, and the colour is that of its mirror reflection in daylight. They and ε are means over polarisations. The film is free-standing and has that mean ε, and the sunlight is AM1.5G. The sphere is far smaller than the wavelength, and a value for a range is a mean over photon energy. The dip is the lowest clear local minimum from 390 to 750 nm, and its place is only rough.", "r²SCAN+rVV10 misplaces the f levels of La, so the transitions from or to them are unreliable.", "The lowest plasmon is taken as the first energy at which ε₁ rises through zero with an ε₂ under 2, or under 5 if that zero is sharp. The strongest peak of energy loss can lie far higher. Over 8 eV ε₁ often grazes zero, so the plasmon can be many eV wide, and another zero could have counted. Its energy hasn't been tested against measurement."], "values": {"unscreened_plasma_energy_of_free_electrons_eV": 3.25, "least_unscreened_plasma_energy_over_polarisations_eV": 3.03, "polarisation_of_plasmon_and_onset": "none, as they are those of the mean ε", "lowest_plasmon_eV": 12.12, "interband_onset_eV": null, "reflectance_percent": {"450 nm": 30, "550 nm": 25, "633 nm": 23, "650 nm": 24}, "permittivity_at_633_nm": {"ε1": 4.2, "ε2": 4.7}, "dip_in_reflectance": {"wavelength_nm": 610, "reflectance_percent": 22}, "interband_ε2": {"0.5 eV": 10, "0.75 eV": 4.8, "1 eV": 4.6, "1.25 eV": 5.9, "1.5 eV": 6.5, "2 eV": 4.4, "3 eV": 7.1, "5 eV": 7.4}, "colour_CIELAB": {"L*": 57, "a*": -1, "b*": -8, "C*": 8}, "sunlight_absorbed_by_an_opaque_piece_percent": 66, "daylight_through_a_10_nm_film_percent": 59, "width_of_hyperbolic_range_eV": 0.0, "absorption_of_a_small_sphere_in_water_um2_per_um3": {"400 to 700 nm": 13, "700 to 1350 nm": 13}, "mean_interband_ε2_from_800_to_2500_nm": 5.8}, "structure": {"cell": {"a": 19.001, "b": 4.349, "c": 8.737, "beta": 103.4}, "sites": [["La", "4i", 0.1692, 0, 0.0964], ["La", "4i", 0.1706, 0, 0.5742], ["La", "4i", 0.4956, 0, 0.7418], ["Sn", "2a", 0, 0, 0], ["P", "4i", 0.3311, 0, 0.6634], ["Se", "2c", 0, 0, 0.5], ["Se", "4i", 0.3344, 0, 0.1686]], "relaxed_in": "r²SCAN+rVV10", "starting_structure": "a calculated one from the Alexandria database"}, "ground_state": {"method": "r²SCAN+rVV10", "program": "dft", "energy_above_hull_meV_per_atom": 32, "magnetic_order": "none"}, "notes_on_the_results": {"notes": ["The free electrons' plasma energy is 3.25 eV (3.4 along b, 3.3 at 32° from a and 3.0 at 18° from c). The mean ε₁ first rises through zero at 1.06 eV, but with an ε₂ of 5.6 that is too damped to count as a plasmon. The lowest zero that is sharp, or has little loss, is the plasmon at 12.12 eV.", "Up to 8 eV, the mean ε₂ of the transitions between bands has local peaks of 6.6 at 1.4 eV, 7.3 at 2.8 eV, 8.5 at 4.3 eV and 8.2 at 6.9 eV. It is already over 1 at 0.3 eV, the lowest energy that is looked at, so no onset is given. A clear window, in which it stays under 1 just above the plasmon, is looked for only where the plasmon lies under 5 eV.", "At 633 nm, depending on the polarisation, the reflectance runs from 20 to 25%, a contrast of 5 points.", "Between 0.5 and 5 eV, a small sphere of it in water absorbs with its most prominent peak at 0.95 eV, where its cross-section for each volume is 18 μm² per μm³ and ε is −2.9 + 4.2i for the polarisation that absorbs most. By 5 eV that cross-section has risen further, to 43. The sphere's plasmon needs ε₁ near −3.5 and a small ε₂.", "From 6.67 eV to 6.92 eV, ε₁ is negative for one polarisation and positive for another, and that is the widest of several such stretches. But to count as hyperbolic it has to be larger in size than ε₂ in both, and no such range is 0.05 eV wide. Within that stretch it comes nearest at 6.85 eV, where ε is −0.84 + 8.1i at 47° from a and 0.83 + 8.4i at 34° from c."]}, "run_times": {"this_property": ["r²SCAN+rVV10 single point with independent-particle optics (12 atoms, 200 k-points, 100-point k-mesh for the optics, 237 bands, k·p interpolation between the k-points): 2.0 min on 16 vCPUs (AMD EPYC)."]}}